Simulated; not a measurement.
{"title": "Electromigration barriers: the Al adatom on PtAl2(110)", "crystal": {"formula": "PtAl2", "structure": "fluorite", "space group": "Fm-3m (225)", "r²SCAN conventional cell's edges in Å, and its angles": [5.906, 5.906, 5.906, 90.0, 90.0, 90.0]}, "face": "An ideal cut, bare and relaxed, with no search for a reconstruction or segregation. It has Al and Pt outermost.", "method": "Plane-wave PAW DFT, in a periodic slab of 60 atoms, 8.3 Å thick, with its lowest layers held, about 15 Å of vacuum and a dipole correction, at the perfect crystal's lattice at 0 K, with no spin–orbit coupling or zero-point energy. The learned potential PET-MAD proposed the starting structures, and gives none of the values. Structures and vibrations are r²SCAN's, without spin, with 0.25 eV of Gaussian smearing and k-points about 0.20 Å⁻¹ apart. Energies are single points on an interpolated mesh that is twice as fine, extrapolated from 0.15 eV of smearing to none, each with a search for lower electronic and magnetic states at 0.31 Å⁻¹. PBEsol and RPBE take those structures, scaled to their own volumes of the crystal. The smooth cutoff's middle is 570 eV in r²SCAN and 360 eV in the others.", "lab_check": "This method missed its lab check. The main method differed from 11 measured barriers of a metal's own adatom, on faces of Al, Cu, Ir, Rh and W, by 22% on average (9 too high), and gave no value for 1 more. Our limit for passing is 20%. Vacancies, formation energies and compounds' faces are unchecked.", "our_tests": "In r²SCAN, on pure metals, larger slabs moved 47 defects' easiest barriers on average by 5% of their mean size (0.29 eV at most, and 8 by over 10%), their formation energies by 10% (0.22 eV, and 22), and 39 activation energies by 4% (0.28 eV, and 7). Denser k-points moved barriers and activation energies by under 1% on average, and δD's prefactor by up to twofold. Compounds' faces weren't tested so. A search can miss a lower form or route. ", "about": "As this defect travels it carries 1 Al atom with it. A migration barrier is the highest saddle of the lowest route found on which the defect advances without end, over the lowest form that has the same atoms, which needn't lie on that route. How much it carries depends on its number too, so the activation energy adds its formation energy, with atoms taken from or given to the bulk. That is an effective energy at 300 °C, with the chemical potentials that the bulk's single defects set at the exact composition. δD is its number per area in equilibrium, with its vibrations' entropy, times its diffusion coefficient and an atom's volume, on a terrace with no steps or thermal expansion. Neither δD nor the activation energy is given where it forms for under 0.15 eV in this slab, since a face with so cheap a defect wouldn't stay as it was cut. Rates are from classical harmonic transition-state theory, with the forms in equilibrium with each other, and are poor for barriers under about 0.15 eV. All methods use r²SCAN's vibrations of all the free atoms, in which any mode under 0.5 THz counts as that, but for a saddle's unstable one. Diffusion is that of a walk on the listed hops. A hop with no prefactor of its own takes that of r²SCAN's limiting one, and a form with no vibrations of its own takes the entropy of r²SCAN's lowest. The walk's count of parallel paths can be threefold off. The temperatures stand for a working chip, an accelerated test and the hottest step in making its wiring, at zero pressure. The current's force isn't calculated here. Lengths are in Å, volumes in Å³, charges in e and moments in μB. Bader charges are rough, and are left out where the program found their basins unstable.", "search": {"about": "The potential tried the extra atom's hops, alone and in exchange with a neighbour. The defect could have at most two further misplaced atoms or empty sites, within about 5 Å, and no deeper than 1.6 Å. That width left out its displaced neighbours. A second search, from another seed, went on from the first. It sought no saddle over 7 eV. r²SCAN screened the likely hops by single points, and refined the lowest routes by climbing-image elastic bands.", "on the potential": {"forms": 5, "elastic bands": 30}, "in r²SCAN": {"single points": 9, "relaxations": 3, "elastic bands": 2}}, "supercell": [[8.3517, -5.9055, 0.0], [8.3517, 5.9055, 0.0], [0.0, 0.0, 23.0]], "top layers of the clean face, in r²SCAN": {"Al": {"mean Bader charge": 1.67}, "Pt": {"mean Bader charge": -3.26}}, "forms, with energies over each method's lowest": [{"form": 1, "energy, eV": {"r²SCAN": 0.0, "PBEsol": 0.0, "RPBE": 0.0}, "in r²SCAN": {"parts": [{"part": "Al adatom", "height over the top": 0.53, "straight beneath": "no atom", "neighbours": {"Pt": "2 at 2.65, 2 at 3.31", "Al": "4 at 2.69, 2 at 3.03"}, "Bader charge": 1.12}], "structure": {"elements, in order": "Al16Pt8Al25Pt12", "positions": [[2.0879, 1.4764, 6.5], [10.4396, -1.4764, 6.5], [8.3517, -1.4764, 8.5879], [8.3517, -4.4292, 8.5879], [6.2638, 1.4764, 6.5], [6.2638, 4.4292, 6.5], [12.5275, -1.4764, 8.5879], [4.1758, 1.4764, 8.5879], [10.4396, 1.4764, 6.5], [2.0879, -1.4764, 6.5], [8.3517, 4.4292, 8.5879], [8.3517, 1.4764, 8.5879], [6.2638, -4.4292, 6.5], [6.2638, -1.4764, 6.5], [4.1758, -1.4764, 8.5879], [12.5275, 1.4764, 8.5879], [0.0, 0.0, 6.5], [10.4396, -2.9528, 8.5879], [4.1758, 0.0, 6.5], [6.2638, 2.9528, 8.5879], [8.3517, 0.0, 6.5], [10.4396, 2.9528, 8.5879], [12.5275, 0.0, 6.5], [6.2638, -2.9528, 8.5879], [10.4327, -4.4361, 10.6485], [10.4329, -1.4694, 10.6484], [8.3379, -1.4805, 12.7534], [8.3381, -4.4251, 12.7533], [1.9126, 1.5478, 14.9043], [10.2644, -1.5475, 14.9044], [6.2702, 1.4692, 10.6482], [6.2703, 4.4361, 10.6486], [12.5273, -1.4931, 12.634], [4.1752, 1.4935, 12.6337], [6.4382, 1.5481, 14.9049], [14.7904, -1.5484, 14.9049], [10.4397, 1.508, 10.7113], [10.4396, 4.3973, 10.7115], [8.3645, 4.4247, 12.7534], [8.3647, 1.4807, 12.7533], [10.5176, 1.2205, 14.6597], [2.1658, -1.2206, 14.6595], [6.2635, -4.3974, 10.7114], [6.2634, -1.5081, 10.7113], [4.1755, -1.4278, 12.7878], [12.5273, 1.4277, 12.7877], [14.5369, 1.2204, 14.6594], [6.1851, -1.2202, 14.6594], [4.1754, 2.9528, 15.2908], [-0.0002, -0.0001, 10.6676], [10.4274, -2.9524, 12.7272], [-0.0004, -0.0003, 14.784], [4.1756, -0.025, 10.6522], [6.2747, 2.9523, 12.7272], [4.1755, 0.3472, 14.8066], [8.3515, 0.0, 10.6676], [10.4669, 2.9525, 12.862], [8.3513, 0.0002, 14.784], [12.5275, 0.025, 10.6521], [6.236, -2.9528, 12.8621], [12.5273, -0.3474, 14.8073]]}}}, {"form": 2, "energy, eV": {"r²SCAN": 0.7, "PBEsol": 0.71, "RPBE": 0.7}, "in r²SCAN": {"parts": [{"part": "Al vacancy", "site's depth under the top": 0.0}, {"part": "Al adatom", "height over the top": 0.24, "straight beneath": "no atom", "neighbours": {"Pt": "1 at 2.62, 1 at 2.83, 1 at 2.96, 1 at 3.04", "Al": "1 at 2.63, 1 at 2.70, 1 at 2.78, 1 at 2.82, 1 at 2.87"}}, {"part": "Al adatom", "height over the top": 0.24, "straight beneath": "no atom", "neighbours": {"Pt": "1 at 2.62, 1 at 2.82, 1 at 2.96, 1 at 3.05", "Al": "1 at 2.63, 1 at 2.70, 1 at 2.78, 1 at 2.82, 1 at 2.86"}}], "dumbbell": "Al and Al share Al's site, 4.16 Å apart. Al and Al share Al's site, 4.16 Å apart.", "the parts' distances from each other": [2.58, 2.58, 4.16]}}, {"form": 3, "energy, eV": {"r²SCAN": 1.36, "PBEsol": 1.4, "RPBE": 1.23}, "in r²SCAN": {"parts": [{"part": "Al adatom", "height over the top": 1.87, "straight beneath": "no atom", "neighbours": {"Al": "2 at 2.52", "Pt": "2 at 2.61"}}]}}], "hops, with energies likewise": [{"hop": 1, "from form": 1, "to form": 2, "moves": ["Al goes 2.33 Å, from Al's site to off the sites"], "saddle, eV": {"r²SCAN": 0.85, "PBEsol": 0.8, "RPBE": 0.76}, "r²SCAN Vineyard prefactor from form 1, THz": 9.7}, {"hop": 2, "from form": 3, "to form": 1, "moves": ["Al goes 3.86 Å"], "saddle, eV": {"r²SCAN": 1.64, "PBEsol": 1.66, "RPBE": 1.44}, "r²SCAN Vineyard prefactor from form 1, THz": 34.0}], "directions": {"along [-110]": {"the hops in one period of r²SCAN's route, each in some orientation and sense": [1, 1], "limiting hop": {"r²SCAN": 1, "PBEsol": 1, "RPBE": 1}, "migration barrier, eV": {"r²SCAN": 0.85, "PBEsol": 0.8, "RPBE": 0.76, "spread": "0.09 eV, or 11% of their mean size"}, "rates": {"r²SCAN unstable mode, i THz": 2.8, "r²SCAN Vineyard prefactor from form 1, in the fixed cell, THz": 9.7, "log10 of the passages over one such saddle each way, per second, over the number of defects in the lowest form": {"100 °C": {"r²SCAN": 1.5, "PBEsol": 2.2, "RPBE": 2.7, "spread": 1.2}, "300 °C": {"r²SCAN": 5.5, "PBEsol": 6.0, "RPBE": 6.3, "spread": 0.8}, "400 °C": {"r²SCAN": 6.6, "PBEsol": 7.0, "RPBE": 7.3, "spread": 0.7}}}, "log10 of the defect's own diffusion coefficient at 300 °C, in cm²/s": {"r²SCAN": -9.3, "PBEsol": -8.8, "RPBE": -8.5}, "limiting saddle, in r²SCAN": {"moving atoms": [{"element": "Al", "off the straight line": 0.19, "neighbours": {"Pt": "1 at 2.46, 1 at 2.79", "Al": "1 at 2.57, 1 at 2.76, 1 at 2.97, 1 at 3.16"}, "Bader charge": 0.89}], "structure": {"elements, in order": "Al16Pt8Al25Pt12", "positions": [[2.0879, 1.4764, 6.5], [10.4396, -1.4764, 6.5], [8.3517, -1.4764, 8.5879], [8.3517, -4.4292, 8.5879], [6.2638, 1.4764, 6.5], [6.2638, 4.4292, 6.5], [12.5275, -1.4764, 8.5879], [4.1758, 1.4764, 8.5879], [10.4396, 1.4764, 6.5], [2.0879, -1.4764, 6.5], [8.3517, 4.4292, 8.5879], [8.3517, 1.4764, 8.5879], [6.2638, -4.4292, 6.5], [6.2638, -1.4764, 6.5], [4.1758, -1.4764, 8.5879], [12.5275, 1.4764, 8.5879], [0.0, 0.0, 6.5], [10.4396, -2.9528, 8.5879], [4.1758, 0.0, 6.5], [6.2638, 2.9528, 8.5879], [8.3517, 0.0, 6.5], [10.4396, 2.9528, 8.5879], [12.5275, 0.0, 6.5], [6.2638, -2.9528, 8.5879], [10.4375, -4.4315, 10.6493], [10.4145, -1.4782, 10.6509], [8.3447, -1.4889, 12.7655], [8.3528, -4.4497, 12.7499], [1.9469, 1.4621, 14.8268], [10.3159, -1.5673, 14.9071], [6.2739, 1.5239, 10.72], [6.2699, 4.4222, 10.6792], [12.5122, -1.4939, 12.594], [4.1781, 1.4659, 12.6487], [6.3642, 1.3341, 14.9638], [16.1807, -2.47, 15.1641], [10.4307, 1.4939, 10.6923], [10.4614, 4.3982, 10.6981], [8.3773, 4.4393, 12.6514], [8.3427, 1.4637, 12.7505], [10.5594, 1.2025, 14.6566], [2.1892, -1.3355, 14.7262], [6.2709, -4.4098, 10.6964], [6.2668, -1.5126, 10.7087], [4.1838, -1.4591, 12.7931], [12.5448, 1.4274, 12.7622], [14.5881, 1.1017, 14.6087], [6.2235, -1.3162, 14.6702], [4.3173, 3.0068, 15.0286], [0.0053, -0.0004, 10.6408], [10.4351, -2.9659, 12.7418], [0.0275, -0.1013, 14.7685], [4.1929, -0.0166, 10.6608], [6.2631, 2.9908, 12.8981], [4.1543, 0.2371, 14.8048], [8.3332, 0.0054, 10.6755], [10.4644, 2.9204, 12.8426], [8.4031, -0.0093, 14.8016], [12.5243, 0.0194, 10.6359], [6.2538, -2.9823, 12.8391], [12.533, -0.3125, 14.7313]]}}}, "across [-110]": {"the hops in one period of r²SCAN's route, each in some orientation and sense": [2, 2], "limiting hop": {"r²SCAN": 2, "PBEsol": 2, "RPBE": 2}, "migration barrier, eV": {"r²SCAN": 1.64, "PBEsol": 1.66, "RPBE": 1.44, "spread": "0.22 eV, or 14% of their mean size"}, "rates": {"r²SCAN unstable mode, i THz": 1.2, "r²SCAN Vineyard prefactor from form 1, in the fixed cell, THz": 34.0, "log10 of the passages over one such saddle each way, per second, over the number of defects in the lowest form": {"100 °C": {"r²SCAN": -8.7, "PBEsol": -8.9, "RPBE": -6.0, "spread": 2.9}, "300 °C": {"r²SCAN": -0.9, "PBEsol": -1.1, "RPBE": 0.8, "spread": 1.9}, "400 °C": {"r²SCAN": 1.2, "PBEsol": 1.1, "RPBE": 2.7, "spread": 1.6}}}, "log10 of the defect's own diffusion coefficient at 300 °C, in cm²/s": {"r²SCAN": -15.4, "PBEsol": -15.5, "RPBE": -13.6}, "limiting saddle, in r²SCAN": {"moving atoms": [{"element": "Al", "off the straight line": 1.31, "neighbours": {"Pt": "1 at 2.38", "Al": "1 at 2.93, 1 at 3.45, 1 at 3.63"}, "Bader charge": 0.8}], "structure": {"elements, in order": "Al16Pt8Al25Pt12", "positions": [[2.0879, 1.4764, 6.5], [10.4396, -1.4764, 6.5], [8.3517, -1.4764, 8.5879], [8.3517, -4.4292, 8.5879], [6.2638, 1.4764, 6.5], [6.2638, 4.4292, 6.5], [12.5275, -1.4764, 8.5879], [4.1758, 1.4764, 8.5879], [10.4396, 1.4764, 6.5], [2.0879, -1.4764, 6.5], [8.3517, 4.4292, 8.5879], [8.3517, 1.4764, 8.5879], [6.2638, -4.4292, 6.5], [6.2638, -1.4764, 6.5], [4.1758, -1.4764, 8.5879], [12.5275, 1.4764, 8.5879], [0.0, 0.0, 6.5], [10.4396, -2.9528, 8.5879], [4.1758, 0.0, 6.5], [6.2638, 2.9528, 8.5879], [8.3517, 0.0, 6.5], [10.4396, 2.9528, 8.5879], [12.5275, 0.0, 6.5], [6.2638, -2.9528, 8.5879], [10.442, -4.4216, 10.6727], [10.4389, -1.4716, 10.6616], [8.346, -1.4688, 12.7366], [8.3594, -4.4388, 12.7347], [10.4348, -1.4216, 14.7788], [6.2604, 1.4884, 10.6767], [6.2663, 4.4256, 10.6722], [12.5284, -1.472, 12.7433], [4.1746, 1.4872, 12.7617], [6.2854, 1.4181, 14.7393], [14.6356, -1.4017, 14.7582], [10.4394, 1.4848, 10.6786], [10.4396, 4.4103, 10.6811], [8.3654, 4.4363, 12.7426], [8.35, 1.4669, 12.7389], [10.4362, 1.3595, 14.7333], [2.1122, -1.3878, 14.7389], [6.2668, -4.4212, 10.6774], [6.2625, -1.4929, 10.6789], [4.1802, -1.4978, 12.7408], [12.5315, 1.4586, 12.7503], [14.627, 1.3786, 14.7529], [6.251, -1.4088, 14.759], [3.7775, 0.8676, 17.0416], [2.0539, 1.4714, 14.7566], [0.0046, -0.0016, 10.6573], [10.4373, -2.939, 12.7673], [0.0183, 0.0011, 14.7617], [4.1739, -0.0015, 10.6791], [6.2708, 2.962, 12.7819], [4.1926, 0.0255, 14.8584], [8.3434, 0.0017, 10.6578], [10.4437, 2.9421, 12.8013], [8.343, -0.0153, 14.7616], [12.5306, 0.0023, 10.6602], [6.2666, -2.9636, 12.799], [12.5333, -0.0197, 14.777]]}}}}, "for reference, copper's adatom on (111), calculated alike": {"migration barrier, eV": {"r²SCAN": 0.05, "PBEsol": 0.05, "RPBE": 0.05}, "activation energy, with its formation, eV": {"r²SCAN": 0.94, "PBEsol": 0.99, "RPBE": 0.75}}, "doubts": ["Some of these results are doubtful; see the notes after them."], "notes_on_the_results": {"doubts": ["In r²SCAN the Al adatom on (110) forms for under 0.15 eV, so in equilibrium this face wouldn't stay as it was cut.", "In r²SCAN the Pt adatom on (110) forms for under 0.15 eV, so in equilibrium this face wouldn't stay as it was cut."]}, "run_times": ["r²SCAN relaxation of the crystal, and its stresses in each functional, in the DFT code (3 atoms): 39 s on 16 vCPUs (AMD EPYC).", "r²SCAN relaxation of the clean face in the DFT code (15 atoms): 13 s on 16 vCPUs (AMD EPYC).", "r²SCAN relaxation, 4 runs (60 to 61 atoms): 10 to 20 s each on one H100.", "r²SCAN single point, with a search for lower electronic states, in the DFT code, 6 runs (60 to 61 atoms): 18 to 33 s each on one H100.", "PBEsol single point, with a search for lower electronic states, in the DFT code, 6 runs (60 to 61 atoms): 11 to 20 s each on one H100.", "RPBE single point, with a search for lower electronic states, in the DFT code, 6 runs (60 to 61 atoms): 11 to 25 s each on one H100.", "r²SCAN vibrations in the DFT code, 2 runs (60 to 61 atoms): 33 to 91 s each on one H100.", "search for forms and paths on a learned potential, 2 runs (61 atoms): 239 to 393 s each on 16 vCPUs (AMD EPYC, Intel Xeon).", "r²SCAN single points on proposed structures in the DFT code, 2 runs (61 atoms): 18 to 22 s each on one H100.", "r²SCAN climbing-image elastic band in the DFT code, 2 runs (61 atoms): 33 to 63 s each on one H100.", "r²SCAN vibrations, for some of the atoms, in the DFT code, 6 runs (61 atoms): 94 to 119 s each on one H100."]}